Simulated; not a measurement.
{"formula": "La7Co2Ag2", "space_group": "Imm2", "property": "Bader charges", "method": {"name": "r²SCAN, with Bader's analysis of the density", "program": "our DFT code", "known_error": "In our tests on over 100 crystals, our DFT code's and VASP's mean charges of an element differed by 0.01 e in the median, and by about 0.3 e at most, in perchlorates, where our DFT code's match a calculation with all the electrons."}, "notes": ["Sites are numbered by element in the order of the structure's list, and are given only where an element's atoms differ by 0.05 e or more.", "A Bader charge is not an oxidation state: in a salt it's usually smaller, and in an alloy it also counts how the atoms share the space.", "Our own script averages the atoms' charges, and gives any maximum of the density on a bond between two like atoms of a non-metal or metalloid to those atoms.", "Electrons between the atoms, as in an electride, count as an atom's unless the density has a maximum there.", "The remaining notes are on the crystal's structure and ground state.", "r²SCAN puts the magnetic metals Cr, Fe and Co too low in energy beside many of their compounds, so one that has been made can seem unstable, most of all where that element is among its competing phases."], "structure": {"cell": {"a": 3.848, "b": 15.992, "c": 10.276}, "sites": [["La", "2a", 0, 0, 0], ["La", "4d", 0, 0.1292, 0.4153], ["La", "4d", 0, 0.3166, 0.604], ["La", "4d", 0, 0.3512, 0.2743], ["Co", "4d", 0, 0.2389, 0.9215], ["Ag", "2a", 0, 0, 0.6673], ["Ag", "2b", 0, 0.5, 0.7565]], "relaxed_in": "r²SCAN", "starting_structure": "a calculated one from the Alexandria database"}, "values": {"mean_charges_e": {"La": 0.83, "Co": -1.65, "Ag": -1.25}, "charges_of_unlike_sites_e": {"La1": 0.66, "La2": 1.04, "La3": 0.64, "La4": 0.89, "Ag1": -1.2, "Ag2": -1.29}, "mean_basin_volumes_Å3": {"La": 28.4, "Co": 25.3, "Ag": 33.5}}, "ground_state": {"method": "r²SCAN", "program": "our DFT code", "energy_above_hull_meV_per_atom": 89, "magnetic_order": "none"}, "run_times": {"this_property": ["Our DFT code, r²SCAN single point with Bader charges (11 atoms, 320 k-points): 37 s on 16 vCPUs (AMD EPYC)."]}}